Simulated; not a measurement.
{"formula": "NiF2", "space_group": "P4_2/mnm", "property": "electric field gradients and quadrupole couplings", "method": {"name": "r²SCAN+U (U = 2.4 eV on Ni)", "program": "our DFT code", "known_error": "In our tests on 74 crystals, none a known magnet or with a U, 83 quadrupole couplings lay typically 10% from the measured ones, but small ones can be far off, and in four salts with nearly degenerate d orbitals Fe's Mössbauer splittings were mostly 1.6 to 3 times too large."}, "notes": ["The gradients are for atoms at rest. Vzz is the tensor's principal value of largest size. A coupling is the size of eQVzz/h, for the isotope's tabulated quadrupole moment Q (Stone, IAEA, INDC(NDS)-0833, 2021).", "The gradient at Ni is less sure than the known error says. In our repeats of gradients over 0.3 × 10²¹ V/m² that passed our other checks, our DFT code's and VASP's sizes differed by over a quarter at 17 of 48 sites of Ni and 12 of 44 of Ir, against 4% of all others.", "The gradients are those of the magnetic state, whose order, uneven filling of the orbitals or slight distortion can give a site a gradient or an asymmetry that the structure's symmetry forbids. Where it makes a site's atoms differ, the largest is given. An NQR line leaves out the hyperfine field of that order, which would split it.", "The remaining notes are on the crystal's structure and ground state.", "In our tests on five chlorides and bromides, the gap in r²SCAN with a U was up to 1.5 eV too narrow. We have tested no fluoride, whose gap may be several eV too narrow.", "r²SCAN+U can choose the wrong magnetic order, or give one to a crystal that really has none."], "values": {"sites": {"Ni": {"Vzz_1e21_V_per_m2": -0.96, "asymmetry": 0.01, "Vzz_axis": "at right angles to c (towards a neighbouring F)", "isotope": "61Ni", "quadrupole_coupling_size_MHz": 3.74, "highest_NQR_line_MHz": 1.87}, "F": {"Vzz_1e21_V_per_m2": -9.46, "asymmetry": 0.42}}}, "structure": {"cell": {"a": 4.663, "c": 3.073}, "sites": [["Ni", "2a", 0, 0, 0], ["F", "4f", 0.303, 0.303, 0]], "relaxed_in": "r²SCAN+U (U = 2.4 eV on Ni)", "starting_structure": "a calculated one from the Materials Project"}, "ground_state": {"method": "r²SCAN+U", "program": "our DFT code", "energy_above_hull_meV_per_atom": 0, "magnetic_order": "antiferromagnetic"}, "notes_on_the_results": {"notes": ["Among the atoms of Ni, Vzz lies along 2 different directions.", "By Löwdin's projections, Ni's d orbitals hold 8.19 electrons, and dxy + dx²−y² − (dxz + dyz)/2 − dz² is −0.01, with z along the axis of Vzz. These counts move charge from anions to cations, so they compare only between sites with like neighbours, and to about 0.03 electron. A positive imbalance makes Vzz more positive, but uneven p orbitals, which aren't counted, often outweigh it.", "The remaining notes are on the crystal's structure and ground state.", "The crystal's relaxation began in space group Pnnm with 6 atoms in the primitive cell, and ended within 0.03 Å of the higher symmetry of space group P4_2/mnm."]}, "run_times": {"this_property": ["Our DFT code, r²SCAN+U single point with electric field gradients (6 atoms, 540 k-points, spin-polarised): 34 s on 4 vCPUs (AMD EPYC).", "Our DFT code, r²SCAN+U single point (6 atoms, 540 k-points, spin-polarised): 36 s on 4 vCPUs (AMD EPYC).", "Together these used 4.7 vCPU-minutes."]}}